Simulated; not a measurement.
{"formula": "MgAg", "space_group": "Pnma", "property": "optical response and colour of a metal", "method": {"name": "r²SCAN", "program": "dft", "known_error": "In our tests on 21 metals, its reflectance near 633 nm missed the measured one by 4 percentage points in the median, but by 19 to 28 in copper, TiN and AuAl₂, and in an earlier test by 38 in VN."}, "notes": ["The spectrum is that of independent particles, without local fields or spin–orbit coupling. The free electrons' damping isn't calculated, but taken as 0.1 eV. The transitions between bands are smeared by 0.1 eV, and their lifetimes, which would smooth peaks and dips, are left out.", "A reflectance is a flat surface's at normal incidence, and the colour is that of its mirror reflection in daylight. They and ε are means over polarisations. The film is free-standing and has that mean ε, and the sunlight is AM1.5G. The sphere is far smaller than the wavelength, and a value for a range is a mean over photon energy. The dip is the lowest clear local minimum from 390 to 750 nm, and its place is only rough.", "r²SCAN puts the filled d bands of Ag too high, so any transitions from them begin too low, in a true metal by some tenths of an eV.", "The lowest plasmon is taken as the first energy at which ε₁ rises through zero with an ε₂ under 2, or under 5 if that zero is sharp. The strongest peak of energy loss can lie far higher. Over 8 eV ε₁ often grazes zero, so the plasmon can be many eV wide, and another zero could have counted. Its energy hasn't been tested against measurement."], "structure": {"cell": {"a": 5.314, "b": 4.784, "c": 5.718}, "sites": [["Mg", "4c", 0.1198, 0.25, 0.1228], ["Ag", "4c", 0.0906, 0.25, 0.6282]], "relaxed_in": "r²SCAN", "starting_structure": "a calculated one from the Open Quantum Materials Database"}, "values": {"unscreened_plasma_energy_of_free_electrons_eV": 7.22, "least_unscreened_plasma_energy_over_polarisations_eV": 6.32, "polarisation_of_plasmon_and_onset": "along b", "lowest_plasmon_eV": 8.34, "interband_onset_eV": null, "reflectance_percent": {"450 nm": 72, "550 nm": 67, "633 nm": 80, "650 nm": 82}, "permittivity_at_633_nm": {"ε1": -15, "ε2": 7.4}, "dip_in_reflectance": {"wavelength_nm": 520, "reflectance_percent": 63}, "interband_ε2": {"0.5 eV": 59, "0.75 eV": 87, "1 eV": 42, "1.25 eV": 20, "1.5 eV": 12, "2 eV": 6.8, "3 eV": 6.9, "5 eV": 2.3}, "plasmonic_quality_−ε1/ε2_at_633_nm": 2.1, "colour_CIELAB": {"L*": 86, "a*": 9, "b*": -2, "C*": 9}, "sunlight_absorbed_by_an_opaque_piece_percent": 19, "daylight_through_a_10_nm_film_percent": 34, "width_of_hyperbolic_range_eV": 0.0, "absorption_of_a_small_sphere_in_water_um2_per_um3": {"400 to 700 nm": 16, "700 to 1350 nm": 1.8}, "mean_interband_ε2_from_800_to_2500_nm": 46}, "ground_state": {"method": "r²SCAN", "program": "dft", "energy_above_hull_meV_per_atom": 42, "magnetic_order": "none"}, "notes_on_the_results": {"notes": ["The free electrons' plasma energy is 7.22 eV (6.3 along a, 8.2 along b and 7.0 along c). The plasmon is given for light polarised along b, where the crystal conducts best. With the transitions between bands, the lowest plasmon lies at 8.34 eV, where that polarisation's ε₁ rises through zero and ε₂, with the free electrons' part, is 1.3.", "Up to 8 eV, the mean ε₂ of the transitions between bands has local peaks of 91 at 0.7 eV and 13 at 2.5 eV. For light polarised along b, the ε₂ of the transitions between bands is already over 1 at 0.3 eV, the lowest energy that is looked at, so no onset is given. A clear window, in which it stays under 1 just above the plasmon, is looked for only where the plasmon lies under 5 eV.", "At 633 nm, by axis, ε is −12 + 9.2i along a, −13 + 7.2i along b and −21 + 5.7i along c. Depending on the polarisation, it reflects 73% along a, 78% along b and 90% along c, a contrast of 17 points.", "Between 0.5 and 5 eV, a small sphere of it in water absorbs with its most prominent peak at 4.44 eV, where its cross-section for each volume is 211 μm² per μm³ and ε is −3.3 + 2.2i for the polarisation that absorbs most. The sphere's plasmon needs ε₁ near −3.5 and a small ε₂.", "The remaining notes are on the crystal's structure and ground state.", "The crystal lies 42 meV per atom above another structure of this formula, a measured one (COD 1509456) in space group Pm-3m."]}, "run_times": {"this_property": ["r²SCAN single point with independent-particle optics (8 atoms, 420 k-points, 210-point k-mesh for the optics, 103 bands, k·p interpolation between the k-points): 1.9 min on 4 vCPUs (Intel Xeon)."]}}